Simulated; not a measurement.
{"material": "amorphous SiO₂/largely crystalline HfO₂ with an oxide layer of 50% La and 50% Lu", "family": "dipole layers between amorphous silica and largely crystalline hafnia", "design": {"dopant": "La", "codopant": "Lu", "share": 50}, "added_cations_1e14_per_cm2": {"La": 3.63, "Lu": 3.63}, "method": "Learned potentials made this structure. NEP89 quenched the two films, and PET-MAD relaxed them, and then, with every mass set to 25 u, melted the middle of the stack at 5000 K, held it at 3200 K for 4.5 ps, cooled it to 1400 K in 9 ps and then to 100 K, and relaxed it. r²SCAN at 500 eV (PAW, Γ point, dipole correction) then relaxed it for up to 12 steps, towards 0.12 eV/Å. Atoms tagged 0 stayed where the potentials put them, and those tagged 2 moved as one body. The undoped stacks' and crystalline oxides' values were calculated beforehand in the DFT code, with the same PAW files. A threshold shift is the vacuum step of a blank, which is the same stack with a layer of HfO₂, less this stack's.", "check_against_measurements": "This method missed its check: for six elements, differences between mean shifts were 0.32 V off, where 0.25 was allowed and predicting no change gives 0.44. That supports a large change's direction, and not its size. The other quantities are unchecked. No measured shift was compared for Lu.", "limits": "There is no silicon channel, gate metal or fixed charge, and the layer was put at the interface by hand. The potentials have no explicit long-range electrostatics. PET-MAD's energies favour large dipoles more than r²SCAN's do, so it probably exaggerates differences between layers. The slab's free faces can set its gap. The melt's height is fixed by an assumed volume for each oxide, which the added thickness mostly repeats.", "note": "This is one small glass. Its step scatters from glass to glass by 0.6 to 1.2 V, depending on the layer, so only the mean of many is a prediction. A state's shares are as the DFT code divides it among the atoms, and another division would give other shares.", "zero_of_the_shifts": "The blank only adds HfO₂ to HfO₂, which should shift nothing, yet its vacuum step lies 0.26 ± 0.05 V from that of the stack with no layer, for an unknown cause. So the zero of these shifts is unsure by about that much, and those from the blank were mostly more negative than the measured ones.", "threshold_shift_of_all_cells_V": {"mean": -0.413, "standard_error": 0.068, "cells": 128, "mean_from_the_stack_with_no_layer": -0.148}, "r2SCAN": {"vacuum_step_hafnia_less_silica_eV": -0.118, "slab_gap_eV": 3.773, "highest_filled_state_shares": {"Si": 0.0, "O": 0.88, "Hf": 0.01, "Lu": 0.09, "La": 0.01}, "lowest_empty_state_shares": {"Si": 0.0, "O": 0.07, "Hf": 0.0, "Lu": 0.01, "La": 0.91}, "threshold_shift_V": -1.715, "largest_force_left_eV_per_angstrom": 0.05, "dopants": {"La": {"effective_coordination_number": 5.03, "oxygen_bond_angstrom": 2.418, "share_of_its_oxygens_on_Si": 0.62, "share_of_its_oxygens_on_Hf": 0.43}, "Lu": {"effective_coordination_number": 5.78, "oxygen_bond_angstrom": 2.226, "share_of_its_oxygens_on_Si": 0.6, "share_of_its_oxygens_on_Hf": 0.4}}, "Si_O_Si_bridges": 40, "oxygens_on_one_Si": 16, "O_O_bonds": 0}, "structure_from_the_learned_potentials": {"cell_angstrom": [10.5, 10.5, 30.0], "elements": "Si O O O O Si O Si O O O O O O O O Si O O O O Si Si O Si Si Si Si O O O O O O O O O Si O O O Si Si O O O Si O Si Si Si Si O O Si O O O O O O O Si Si O O Si Si O Si O O Hf O O O Hf O O Hf O Hf Hf Hf O O O Hf Hf Hf O O O O O O O O O O O Hf O Hf Hf O O O Hf Hf O Hf O Hf O O O O O Hf Hf O O O O O Hf O O O O Hf Hf O Hf O O O O O O O Hf Hf O Lu O O O O O Lu O La La O Lu La O O O O Lu La", "tags": "11111001100110100000000001110111011111111100100110011011011010110000000121211111112121121212121212212222112111111121222221222111221221112222122211111111111111111111", "positions_angstrom": [[2.5, 9.645, 11.379], [5.502, 5.779, 12.103], [8.814, 5.752, 14.213], [1.938, 8.12, 11.247], [4.048, 10.165, 10.856], [8.188, 0.898, 7.144], [1.486, 5.811, 5.495], [4.509, 6.583, 13.118], [0.164, 6.277, 15.999], [5.612, 6.841, 7.492], [10.018, 4.666, 8.754], [6.958, 3.755, 11.183], [10.182, 1.246, 9.887], [2.063, 1.444, 8.115], [8.822, 9.47, 10.628], [3.98, 1.221, 6.166], [5.26, 0.381, 6.737], [0.76, 6.857, 7.81], [5.217, 0.581, 8.338], [10.128, 4.132, 6.248], [8.543, 2.496, 7.471], [6.962, 6.324, 8.29], [1.515, 7.2, 6.404], [6.756, 0.891, 6.332], [4.861, 9.972, 9.446], [1.675, 6.544, 11.566], [9.356, 0.456, 11.096], [7.447, 0.161, 15.82], [9.312, 0.175, 6.17], [2.232, 2.42, 16.959], [8.146, 6.064, 11.697], [0.296, 6.114, 12.403], [3.102, 7.544, 6.618], [10.131, 0.083, 12.468], [2.402, 3.842, 14.73], [4.886, 8.161, 13.06], [6.279, 9.452, 10.074], [7.853, 2.907, 12.243], [1.706, 10.466, 10.272], [8.165, 1.476, 11.525], [6.423, 5.695, 9.654], [3.107, 2.731, 15.596], [1.259, 4.335, 6.208], [4.125, 8.691, 8.753], [1.561, 5.765, 10.126], [7.865, 5.227, 7.425], [2.407, 1.551, 6.485], [8.9, 7.96, 18.798], [9.304, 5.448, 12.682], [0.943, 5.465, 8.631], [9.067, 4.085, 7.503], [7.75, 9.173, 9.445], [4.649, 3.024, 16.166], [0.387, 9.993, 8.034], [9.265, 5.494, 15.809], [0.832, 9.89, 17.067], [1.448, 0.438, 5.789], [8.185, 9.709, 16.92], [2.624, 10.112, 12.904], [7.754, 7.709, 8.723], [8.207, 0.019, 14.366], [8.077, 10.421, 8.489], [6.749, 5.355, 11.187], [9.825, 10.368, 14.062], [0.643, 8.482, 5.852], [5.111, 9.277, 6.413], [0.287, 9.986, 6.411], [4.492, 8.036, 7.296], [2.027, 2.975, 5.751], [0.948, 0.635, 9.035], [1.867, 4.512, 7.712], [6.968, 2.72, 13.572], [8.507, 9.711, 22.966], [3.569, 6.197, 20.782], [4.626, 9.704, 24.453], [7.331, 1.707, 16.332], [10.225, 0.947, 20.398], [6.097, 6.195, 20.413], [8.753, 2.681, 20.853], [2.342, 6.112, 18.993], [6.378, 4.372, 18.623], [4.909, 7.963, 20.35], [0.672, 0.95, 24.063], [2.134, 9.705, 18.661], [7.392, 0.962, 22.683], [8.77, 6.204, 20.723], [8.777, 9.726, 20.754], [5.924, 0.957, 24.077], [7.593, 6.124, 18.978], [3.264, 6.195, 22.972], [0.841, 6.196, 20.547], [1.817, 9.697, 24.491], [0.813, 9.658, 20.379], [4.626, 6.199, 24.454], [2.925, 6.12, 17.039], [1.818, 6.194, 24.491], [0.812, 2.733, 20.682], [7.071, 6.211, 24.505], [1.821, 2.696, 24.49], [2.915, 6.187, 12.608], [4.676, 4.454, 22.489], [0.674, 7.948, 24.068], [4.672, 0.952, 22.491], [0.673, 4.447, 24.067], [2.313, 2.757, 19.2], [3.581, 9.714, 20.809], [4.629, 2.706, 24.446], [6.33, 7.969, 18.611], [7.523, 2.692, 19.229], [10.257, 7.91, 20.345], [8.888, 1.088, 18.823], [4.897, 0.863, 20.424], [6.278, 0.894, 18.693], [10.222, 4.46, 20.367], [9.919, 0.962, 22.48], [3.61, 4.38, 18.942], [9.924, 7.956, 22.484], [4.676, 7.947, 22.494], [9.876, 9.711, 24.438], [5.923, 4.457, 24.079], [8.509, 6.21, 22.972], [8.104, 6.184, 16.757], [7.394, 7.959, 22.687], [7.072, 2.708, 24.499], [7.069, 9.708, 24.496], [6.113, 9.66, 20.53], [4.973, 4.458, 20.357], [3.631, 1.048, 18.863], [2.145, 0.947, 22.675], [9.878, 6.205, 24.445], [3.559, 7.953, 18.858], [8.507, 2.711, 22.968], [3.262, 9.698, 22.974], [1.014, 7.81, 18.574], [7.568, 9.664, 19.069], [1.073, 4.388, 18.76], [9.921, 4.459, 22.483], [2.15, 7.946, 22.682], [7.394, 4.464, 22.688], [2.146, 4.447, 22.677], [3.55, 2.666, 20.866], [9.88, 2.707, 24.44], [5.925, 7.954, 24.081], [3.262, 2.699, 22.969], [6.066, 2.671, 20.592], [10.009, 8.263, 16.836], [2.775, 8.013, 15.048], [9.222, 3.817, 12.484], [3.441, 9.793, 16.975], [0.188, 1.005, 14.84], [4.636, 5.971, 14.614], [4.769, 0.979, 17.001], [1.079, 1.113, 18.852], [6.656, 3.889, 15.481], [4.526, 7.716, 16.558], [3.456, 1.207, 14.961], [1.987, 9.943, 15.189], [10.342, 1.982, 16.852], [9.167, 3.895, 15.985], [10.376, 8.982, 14.681], [5.904, 10.14, 15.575], [8.833, 4.336, 18.887], [2.181, 5.937, 15.1], [4.952, 10.338, 13.312]]}, "structure_after_r2SCAN": {"cell_angstrom": [10.5, 10.5, 30.0], "elements": "Si O O O O Si O Si O O O O O O O O Si O O O O Si Si O Si Si Si Si O O O O O O O O O Si O O O Si Si O O O Si O Si Si Si Si O O Si O O O O O O O Si Si O O Si Si O Si O O Hf O O O Hf O O Hf O Hf Hf Hf O O O Hf Hf Hf O O O O O O O O O O O Hf O Hf Hf O O O Hf Hf O Hf O Hf O O O O O Hf Hf O O O O O Hf O O O O Hf Hf O Hf O O O O O O O Hf Hf O Lu O O O O O Lu O La La O Lu La O O O O Lu La", "tags": "11111001100110100000000001110111011111111100100110011011011010110000000121211111112121121212121212212222112111111121222221222111221221112222122211111111111111111111", "positions_angstrom": [[2.518, 9.61, 11.342], [5.688, 5.663, 12.078], [8.928, 5.658, 14.062], [2.007, 8.072, 11.186], [4.036, 10.201, 10.81], [8.188, 0.898, 7.144], [1.486, 5.811, 5.495], [4.677, 6.528, 13.011], [0.334, 6.133, 15.814], [5.612, 6.841, 7.492], [10.018, 4.666, 8.754], [7.108, 3.665, 11.057], [10.185, 1.26, 9.849], [2.063, 1.444, 8.115], [8.857, 9.429, 10.594], [3.98, 1.221, 6.166], [5.26, 0.381, 6.737], [0.76, 6.857, 7.81], [5.217, 0.581, 8.338], [10.128, 4.132, 6.248], [8.543, 2.496, 7.471], [6.962, 6.324, 8.29], [1.515, 7.2, 6.404], [6.756, 0.891, 6.332], [4.861, 9.972, 9.446], [1.806, 6.492, 11.514], [9.412, 0.409, 11.051], [7.652, 0.052, 15.648], [9.312, 0.175, 6.17], [2.424, 2.29, 16.735], [8.315, 5.961, 11.539], [0.448, 6.01, 12.338], [3.102, 7.544, 6.618], [10.308, 0.03, 12.328], [2.672, 3.731, 14.495], [5.033, 8.1, 12.895], [6.284, 9.458, 10.073], [7.966, 2.848, 12.176], [1.693, 10.415, 10.242], [8.205, 1.374, 11.52], [6.437, 5.653, 9.624], [3.326, 2.62, 15.401], [1.259, 4.335, 6.208], [4.125, 8.691, 8.753], [1.649, 5.731, 10.071], [7.865, 5.227, 7.425], [2.407, 1.551, 6.485], [9.142, 7.786, 18.566], [9.449, 5.346, 12.552], [0.943, 5.465, 8.631], [9.067, 4.085, 7.503], [7.755, 9.169, 9.442], [4.828, 2.924, 16.042], [0.387, 9.993, 8.034], [9.439, 5.35, 15.621], [1.045, 9.757, 16.912], [1.448, 0.438, 5.789], [8.404, 9.576, 16.712], [2.71, 10.035, 12.856], [7.754, 7.709, 8.723], [8.431, 0.002, 14.209], [8.077, 10.421, 8.489], [6.889, 5.262, 11.111], [10.04, 10.291, 13.921], [0.643, 8.482, 5.852], [5.111, 9.277, 6.413], [0.287, 9.986, 6.411], [4.492, 8.036, 7.296], [2.027, 2.975, 5.751], [0.948, 0.635, 9.035], [1.867, 4.512, 7.712], [7.078, 2.731, 13.496], [8.804, 9.535, 22.735], [3.856, 6.033, 20.554], [4.923, 9.528, 24.222], [7.471, 1.578, 16.21], [10.492, 0.788, 20.177], [6.372, 6.01, 20.172], [9.035, 2.506, 20.619], [2.6, 5.956, 18.793], [6.637, 4.183, 18.355], [5.183, 7.79, 20.121], [0.969, 0.774, 23.832], [2.383, 9.548, 18.477], [7.688, 0.786, 22.452], [9.051, 6.038, 20.49], [9.06, 9.55, 20.524], [6.22, 0.781, 23.846], [7.856, 5.954, 18.758], [3.561, 6.019, 22.741], [1.115, 6.034, 20.343], [2.114, 9.521, 24.26], [1.083, 9.487, 20.164], [4.923, 6.023, 24.223], [3.167, 5.966, 16.85], [2.115, 6.018, 24.26], [1.092, 2.582, 20.474], [7.368, 6.035, 24.274], [2.118, 2.52, 24.259], [3.093, 6.124, 12.477], [4.973, 4.279, 22.258], [0.971, 7.772, 23.837], [4.969, 0.776, 22.26], [0.97, 4.271, 23.836], [2.577, 2.604, 19.001], [3.854, 9.555, 20.569], [4.926, 2.531, 24.215], [6.568, 7.806, 18.39], [7.786, 2.511, 19.005], [10.52, 7.738, 20.114], [9.149, 0.921, 18.603], [5.166, 0.692, 20.202], [6.53, 0.698, 18.509], [10.492, 4.297, 20.14], [10.216, 0.786, 22.248], [3.873, 4.22, 18.726], [10.22, 7.78, 22.253], [4.973, 7.771, 22.263], [10.173, 9.535, 24.206], [6.22, 4.281, 23.848], [8.806, 6.035, 22.741], [8.252, 5.986, 16.569], [7.691, 7.783, 22.456], [7.369, 2.532, 24.268], [7.366, 9.532, 24.265], [6.39, 9.477, 20.338], [5.243, 4.281, 20.127], [3.893, 0.916, 18.647], [2.442, 0.771, 22.444], [10.174, 6.029, 24.214], [3.806, 7.811, 18.648], [8.804, 2.536, 22.737], [3.559, 9.522, 22.743], [1.263, 7.642, 18.355], [7.819, 9.486, 18.869], [1.329, 4.235, 18.542], [10.218, 4.283, 22.252], [2.447, 7.77, 22.451], [7.691, 4.288, 22.457], [2.443, 4.271, 22.446], [3.838, 2.5, 20.641], [10.176, 2.531, 24.208], [6.222, 7.778, 23.85], [3.559, 2.523, 22.738], [6.347, 2.508, 20.365], [10.247, 8.141, 16.633], [2.914, 7.885, 14.895], [9.371, 3.716, 12.354], [3.676, 9.691, 16.763], [0.441, 0.898, 14.686], [4.82, 5.925, 14.507], [5.038, 0.872, 16.812], [1.349, 0.963, 18.663], [6.802, 3.86, 15.455], [4.744, 7.634, 16.365], [3.715, 1.11, 14.767], [2.2, 9.839, 15.057], [10.561, 1.88, 16.692], [9.386, 3.753, 15.769], [10.552, 8.882, 14.505], [6.124, 9.996, 15.374], [9.095, 4.157, 18.663], [2.368, 5.807, 14.952], [5.109, 10.307, 13.154]]}, "run_times": ["melt and quench of 2 cells with the learned potential PET-MAD, 64 runs (164 atoms): 2,017 to 5,329 s each on 4 vCPUs (AMD EPYC, Intel Xeon).", "r²SCAN relaxation, 128 runs (164 atoms): 129 to 757 s each on 16 vCPUs (AMD EPYC, Intel Xeon).", "HSE06 single point, 4 runs (164 atoms): 446 to 732 s each on 16 vCPUs (AMD EPYC, Intel Xeon)."]}